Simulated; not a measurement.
{"formula": "CaPtGe2", "space_group": "Cmcm", "property": "plasma frequency and Fermi velocity", "method": {"name": "r²SCAN", "program": "The DFT code and BoltzTraP2 26.3.1", "known_error": "In our tests on 28 metals, its plasma frequencies missed the measured ones by 13% in the median and were mostly too high, most of all in the magnets Fe and FeSn, at 1.7 and 2.6 times the measured."}, "notes": ["BoltzTraP2 interpolated the bands from 528 irreducible k-points. The sums over the Fermi surface are at 300 K, without spin–orbit coupling. The plasma frequency is Drude's, unscreened. All electrons are taken to have one mean free path λ, which isn't calculated. Correlations that make electrons heavier are left out.", "The remaining notes are on the crystal's structure and ground state.", "A crystal with this formula and space group has been made, but this one began from another, predicted structure, and needn't have the same arrangement of atoms."], "caution": "The crystal's structure or ground state is in some doubt; see the notes after the results.", "structure": {"cell": {"a": 4.386, "b": 17.991, "c": 4.13}, "sites": [["Ca", "4c", 0, 0.1068, 0.25], ["Pt", "4c", 0, 0.3251, 0.25], ["Ge", "4c", 0, 0.4608, 0.25], ["Ge", "4c", 0, 0.7532, 0.25]], "relaxed_in": "r²SCAN", "starting_structure": "a calculated one from the Alexandria database"}, "values": {"plasma_frequency_eV": 4.87, "rms_fermi_velocity_1e5_m_per_s": 7.01, "resistivity_times_mean_free_path_1e-16_ohm_m2": 15.3, "lowest_plasma_frequency_eV": 3.12, "highest_plasma_frequency_eV": 5.82, "resistivity_times_mean_free_path_along_best_axis_1e-16_ohm_m2": 10.5, "resistivity_times_mean_free_path_along_worst_axis_1e-16_ohm_m2": 34.2}, "ground_state": {"method": "r²SCAN", "program": "dft", "energy_above_hull_meV_per_atom": 33, "magnetic_order": "none"}, "notes_on_the_results": {"notes": ["The plasma frequency is 5.82 eV along c, 5.26 along a and 3.12 along b, with a root mean square of 4.87. On their own k-mesh, these sums have 0.38 states per eV and atom at the Fermi level.", "The resistivity times λ is 10.5 × 10⁻¹⁶ Ω m² along c, 13.9 along a and 34.2 along b, with a harmonic mean of 15.3.", "The remaining notes are on the crystal's structure and ground state.", "The crystal lies 33 meV per atom above another structure of this formula, one from the Materials Project in space group Immm."]}, "run_times": {"this_property": ["r²SCAN single point with band energies (8 atoms, 270 k-points, bands at 88 k-points): 32 s on 4 vCPUs (Intel Xeon).", "r²SCAN single point with band energies, 4 runs (8 atoms, 270 k-points): from 5 s (bands at 216 k-points) to 18 s (bands at 320 k-points) on 16 vCPUs, summing to 50 s.", "BoltzTraP2, band interpolation and Boltzmann transport, 3 runs (8 atoms, 5 bands): from 6 s (88 irreducible k-points) to 7 s (528 irreducible k-points) on 4 vCPUs (Intel Xeon), summing to 20 s.", "Together these used 17 vCPU-minutes."]}}